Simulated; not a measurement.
{"material": "amorphous Hf₄₅Si₂₈Mg₁₈Ti₉ oxide", "nominal_atomic_percent": {"Hf": 15.96, "Mg": 6.38, "O": 64.54, "Si": 9.93, "Ti": 3.19}, "how_its_cells_were_made": "The learned potential PET-MAD-S 1.6 cooled 6 melts of about 100 atoms (starting temperature 4200 to 4500 K) at 93 to 99 K/ps, with its pressure corrected to DFT's, to 45% of their starting temperature, and then to 300 K in a few ps. VASP, in r²SCAN+rVV10 without spin, then relaxed each glass's atoms and volume at 0 K. Springs kept the hot anions from pairing. So fast a quench leaves more disorder than a real glass has, and the composition may really crystallise or unmix.", "cell": "Number 5 of 6. One cell's values scatter about the glass's.", "atoms_in_the_cell": {"Hf": 16, "Mg": 7, "O": 65, "Si": 10, "Ti": 3}, "structure": {"method": "A learned potential's quench, last relaxed in r²SCAN+rVV10 by our DFT code.", "cubic_cell_side_angstrom": 10.675, "positions_angstrom": {"Hf": [[0.94, 6.0, 5.97], [9.62, 8.36, 5.12], [3.27, 2.95, 9.98], [7.3, 7.89, 1.39], [7.63, 0.65, 6.06], [2.05, 5.59, 2.02], [5.26, 8.35, 8.93], [6.49, 6.59, 6.35], [1.06, 2.1, 2.96], [6.05, 0.37, 0.36], [8.82, 3.53, 6.38], [9.59, 5.35, 2.97], [0.53, 0.36, 6.32], [5.44, 9.77, 3.4], [6.15, 3.7, 8.19], [1.32, 3.23, 7.23]], "Mg": [[4.55, 5.94, 0.11], [8.66, 10.59, 2.83], [5.69, 3.45, 1.14], [3.97, 4.66, 5.17], [7.17, 3.69, 3.88], [3.39, 8.6, 6.19], [2.98, 0.49, 1.01]], "O": [[9.72, 2.99, 0.07], [5.8, 7.68, 2.97], [5.32, 10.22, 9.44], [1.94, 0.16, 2.66], [4.04, 6.65, 9.02], [5.16, 7.98, 6.85], [1.06, 7.18, 9.2], [4.8, 5.13, 7.03], [1.01, 8.86, 0.53], [10.52, 4.66, 6.89], [3.55, 10.18, 7.37], [5.81, 0.34, 6.61], [2.1, 4.39, 5.68], [1.63, 7.85, 2.83], [7.99, 2.26, 4.99], [4.59, 10.26, 1.68], [7.3, 4.78, 6.84], [5.61, 2.83, 3.06], [7.88, 7.64, 5.53], [5.86, 5.52, 4.51], [7.2, 2.12, 0.78], [7.79, 10.53, 10.0], [6.99, 9.89, 1.87], [1.42, 1.97, 0.88], [10.57, 7.6, 6.87], [4.45, 0.65, 4.3], [2.7, 6.75, 6.75], [0.16, 6.32, 1.5], [10.11, 9.3, 3.39], [9.49, 1.61, 2.23], [7.49, 2.31, 7.52], [2.96, 2.68, 3.37], [8.3, 4.0, 2.12], [8.7, 7.18, 2.74], [6.9, 6.97, 8.43], [8.16, 6.64, 0.16], [2.78, 0.8, 9.7], [10.36, 0.5, 10.16], [0.37, 1.33, 4.57], [4.52, 1.9, 0.52], [7.49, 4.53, 9.43], [1.35, 9.32, 5.38], [10.26, 2.1, 6.99], [1.15, 2.72, 9.21], [2.26, 1.59, 6.59], [9.39, 6.23, 8.64], [4.6, 2.82, 5.46], [3.02, 8.91, 9.51], [2.81, 6.92, 0.62], [3.6, 5.85, 3.43], [9.19, 9.12, 0.93], [7.24, 10.36, 4.32], [2.62, 4.5, 8.35], [3.78, 8.85, 4.28], [5.61, 5.41, 1.76], [0.67, 4.21, 2.87], [2.88, 4.35, 0.77], [5.72, 7.73, 0.1], [5.0, 4.14, 9.91], [4.51, 2.33, 8.14], [8.81, 4.64, 4.65], [9.34, 10.13, 6.17], [9.57, 8.86, 9.02], [10.65, 6.63, 4.41], [1.09, 10.15, 8.07]], "Si": [[8.66, 2.64, 1.26], [5.2, 6.15, 3.13], [3.5, 5.76, 7.82], [7.96, 6.06, 9.37], [10.31, 7.54, 8.49], [9.26, 9.97, 10.17], [1.98, 7.91, 10.33], [4.4, 2.22, 3.93], [0.28, 1.98, 10.39], [2.56, 10.29, 8.67]], "Ti": [[4.27, 1.25, 6.69], [2.1, 9.35, 3.69], [10.6, 8.14, 1.9]]}}, "density": {"method": "The volume that VASP's r²SCAN+rVV10 gave after the learned potential's quench.", "known_error": "It was 4% from the measured density (root mean square) in 45 oxide glasses and dense films.", "g_per_cm3": 6.13}, "thermal_conductivity": {"method": "Calculated by the harmonic theory of Allen and Feldman, in r²SCAN+rVV10 without spin, by our plane-wave PAW DFT code. That relaxed the cell's atoms again at its volume, to 0.003 eV/Å, and found its force constants by perturbation theory, at 500 eV and Γ. They were interpolated to 4×4×4 wavevectors, with the long-ranged forces of the Born charges. A mode's diffusivity sums its couplings to the others by the heat flux, and we gave that sum's delta function a Gaussian's standard deviation of 1.2 meV, which is four spacings of the lower half of the modes. The modes have Bose–Einstein statistics, and the structure is frozen at every temperature. Anharmonicity, the long free paths of sound waves, any electrons' heat and a film's interfaces are left out.", "known_error": "It usually reads low, and it failed its check on films. For about 55 bulk oxide glasses at room temperature, it gave a median 0.8 of the measured value, and 0.65 to 1.1 for eight in ten. About a quarter of those were measured as diffusivities, which we multiplied by our own heat capacities. For 19 oxide and nitride films the median was 0.8 too, but that range was 0.5 to 1.6, and it predicted the changes between one laboratory's films no better than assuming none. In–Zn and In–Ga–Zn oxides read 0.45 to 0.75, and no oxide of Hf or Zr could be checked. Other temperatures are nearly unchecked, and the cold values can be much lower still, as Si₃N₄'s was at 100 K.", "at_300_k_w_per_m_k": 0.796, "along_x_y_and_z_at_300_k_w_per_m_k": [0.815, 0.783, 0.79], "by_temperature_w_per_m_k": {"100 K": 0.377, "150 K": 0.535, "200 K": 0.651, "250 K": 0.735, "300 K": 0.796, "400 K": 0.875, "500 K": 0.92, "600 K": 0.948}}, "dielectric_response": {"method": "Perturbation theory in r²SCAN+rVV10 by our DFT code, on a shifted 2×2×2 mesh, with the ions' part from the harmonic modes at Γ. One soft mode can dominate that part in a cell.", "known_error": "These weren't themselves checked against measurements. In 356 oxide cells both constants were a median 2% above those of a method in VASP, whose static constant erred by about 25% against measured oxides. That one was 1.6 to 1.8 times too high for five of nine films with much La or Zr, and only 0.4 to 0.6 of the four highest measured constants, those of Nb₂O₅, SrTa₂O₆, LaLuO₃ and a bismuth borate.", "electronic_dielectric_constant": 3.61, "static_dielectric_constant": 13.5, "mean_born_charges_e": {"Hf": 4.85, "Mg": 2.16, "O": -2.16, "Si": 3.47, "Ti": 4.37}}, "run_times": ["r²SCAN+rVV10 relaxation, perturbation theory with a field and Allen–Feldman sums in our DFT code (101 atoms): 694 s on 16 vCPUs (AMD EPYC)."]}